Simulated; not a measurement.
{"formula": "IrCdTlH6", "space_group": "P312", "property": "Mössbauer parameters", "of": {"nucleus": "193Ir"}, "method": {"name": "r²SCAN", "program": "dft", "known_error": "These runs use's own PAW data, which differ from the ground state's."}, "notes": ["Spin–orbit coupling is left out, which can move the gradients at and beside Ir and Tl. In our tests it moved some heavy elements' by next to nothing, and Bi's in Bi₂Se₃ by over half.", "The remaining notes are on the crystal's structure and ground state.", "The gap in r²SCAN is typically 20 to 30% too narrow, by our tests.", "With spin–orbit coupling a gap in r²SCAN is usually too narrow, so it needn't be nearer the real one than the gap without."], "values": {"sites": {"Ir": {"isomer_shift_mm_per_s": 0.21, "quadrupole_splitting_mm_per_s": -0.31, "Vzz_1e21_V_per_m2": -2.02, "asymmetry": 0, "Vzz_axis": "along c"}}}, "structure": {"cell": {"a": 4.872, "c": 5.714}, "sites": [["Ir", "1a", 0, 0, 0], ["Cd", "1c", "1/3", "2/3", 0], ["Tl", "1f", "2/3", "1/3", 0.5], ["H", "6l", 0.2785, 0.0277, 0.8167]], "relaxed_in": "r²SCAN", "starting_structure": "a calculated one from the Alexandria database"}, "ground_state": {"method": "r²SCAN", "program": "dft", "energy_above_hull_meV_per_atom": 0, "magnetic_order": "none"}, "notes_on_the_results": {"notes": ["The parameters are for atoms at rest. Velocities are for the γ ray of 73 keV. The splitting has the sign of eQVzz, for the ground level's tabulated quadrupole moment Q of +751 mb (Stone, IAEA, INDC(NDS)-0833, 2021).", "By Löwdin's projections in the DFT code, Ir's d orbitals hold 8.12 electrons, and dxy + dx²−y² − (dxz + dyz)/2 − dz² is +0.07, with z along the axis of Vzz. These counts move charge from anions to cations, so they compare only between sites with like neighbours, and to about 0.03 electron. A positive imbalance makes Vzz more positive, but uneven p orbitals, which aren't counted, often outweigh it.", "The isomer shift is against Ir metal, from the density at the nucleus by a straight line that is fitted to the measured shifts of 7 sites. So few sites make the known error itself unsure, and five of them are complex ions, which we calculated in salts of our own choice."]}, "run_times": {"this_property": ["r²SCAN single point with electric field gradients (9 atoms, 448 k-points): 14 s on 4 vCPUs (Intel Xeon).", "r²SCAN single point (9 atoms, 448 k-points): 7 s on 4 vCPUs (AMD EPYC).", "Together these used 84 vCPU-seconds."]}}